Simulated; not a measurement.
{"formula": "NaAg3F4", "space_group": "Pmmn", "property": "relaxed structure and formation energy", "method": {"name": "r²SCAN", "program": "dft", "known_error": "On oxides and halides in our tests, it missed measured formation enthalpies by 0.07 eV per atom and volumes by 1% on average. Its competing phases and elements may have used any of our builds. Put on one zero, their energies agreed within 0.13 meV per atom in nine of ten, but about one magnetic run in fifty ended in another state."}, "notes": ["A learned potential took the relaxation's first steps, and DFT finished it. No distortion of lower symmetry was looked for, except any that an order of spins or orbitals brings, so the crystal may be unstable against one.", "The hull is built from a list of measured and predicted phases of these elements, in the same method. Most of those were relaxed by a learned potential and then loosely by DFT, which in a few left the potential's cell as it was.", "In our tests the cohesive energies of 22 transition metals missed by 0.4 eV per atom on average, and a compound carries its elements' errors in proportion.", "A label such as Ag1 counts that element's sites, in the structure's order.", "The formation energy is relative to bcc Na, fcc Ag and F₂ molecules.", "Our list of phases has no other structure of this formula, so none was compared.", "r²SCAN puts Cu's and Ag's filled d levels too high, so such a compound's gap is typically 1 to 2 eV too narrow, and can close."], "caution": "Some of these results are doubtful; see the notes after them.", "values": {"formation_energy_eV_per_atom": -1.528, "energy_above_hull_meV_per_atom": 79, "cohesive_energy_eV_per_atom": 3.18, "band_gap_eV": 0.58, "gap_is_direct": false, "least_direct_gap_eV": 1.23, "density_g_per_cm3": 5.47, "volume_Å3_per_atom": 16.05, "magnetic_order": "none", "dimensions_of_bonding": 3, "is_polar": false, "nearest_neighbours_Å": {"Na–F": 2.18, "Ag–F": 2.33}, "neighbours": {"Na": "5 F (1 at 2.18, 2 at 2.20 and 2 at 2.39 Å) [NaF₅ trigonal bipyramid]", "Ag1": "5 F (1 at 2.33, 2 at 2.40 and 2 at 2.43 Å)", "Ag2": "5 F at 2.36 to 2.43 Å and 1 Ag at 2.86 Å", "F1": "1 Na at 2.18 Å and 4 Ag (2 at 2.40 and 2 at 2.43 Å)", "F2": "3 Ag (1 at 2.33 and 2 at 2.42 Å) and 2 Na at 2.39 Å", "F3": "1 Na at 2.20 Å and 4 Ag (1 at 2.36, 2 at 2.40 and 1 at 2.43 Å)"}, "shortest_distances_of_other_pairs_Å": {"Na–Ag": 3.37}, "lowest_mixture_of_other_formulas": [{"formula": "AgF", "space_group": "P6_3/mmc", "share_of_atoms": 0.5, "formation_energy_eV_per_atom": -1.159, "structure_is_from": "our own calculations"}, {"formula": "NaAgF2", "space_group": "P6_3/mmc", "share_of_atoms": 0.5, "formation_energy_eV_per_atom": -2.056, "structure_is_by_analogy": true}], "energy_above_that_mixture_meV_per_atom": 79}, "structure": {"origin_choice": 2, "cell": {"a": 4.777, "b": 7.016, "c": 7.66}, "sites": [["Na", "2a", 0.25, 0.25, 0.1921], ["Ag", "2b", 0.25, 0.75, 0.1174], ["Ag", "4e", 0.25, 0.0461, 0.651], ["F", "2a", 0.25, 0.25, 0.907], ["F", "2b", 0.25, 0.75, 0.813], ["F", "4e", 0.25, 0.5131, 0.3482]], "relaxed_in": "r²SCAN", "before_relaxation": {"source": "a calculated one from the Alexandria database", "space_group": "Pmmn", "origin_choice": 2, "cell": {"a": 4.911, "b": 7.297, "c": 7.674}, "sites": [["Na", "2a", 0.25, 0.25, 0.1954], ["Ag", "2b", 0.25, 0.75, 0.119], ["Ag", "4e", 0.25, 0.0461, 0.6531], ["F", "2a", 0.25, 0.25, 0.9057], ["F", "2b", 0.25, 0.75, 0.8127], ["F", "4e", 0.25, 0.5121, 0.3465]]}}, "notes_on_the_results": {"notes": ["With a gap as narrow as this crystal's, r²SCAN can put the wrong valley lowest, as it does in Ge.", "Through its 5 F, Na shares edges with 6 Ag, and corners with 2 Na (Na–F–Na 178°) and 6 Ag. Through its 5 F, each Ag shares edges with 2 Na and 4 Ag, and corners with 2 Na and 6 Ag (Ag–F–Ag 72 to 171°).", "The AgF in the mixture lies 20 meV per atom below a measured form, which is in space group Fm-3m (COD 9008598).", "No lower state came from starting with parallel or opposed spins.", "The band gap is indirect, from the zone-boundary point k = (0.5, 0.5, 0) to Γ. The least direct gap lies at Γ. Here k is in the reciprocal axes of the conventional cell."]}, "run_times": {"relaxation_and_ground_state": ["The learned potential PET-MAD, first guess at the structure, which DFT may not use (16 atoms): 21 s on 4 vCPUs (AMD EPYC).", "r²SCAN single point, 5 runs (16 atoms): from 12 s (48 k-points, light settings) to 36 s (192 k-points) on 4 vCPUs (Intel Xeon), summing to 2.1 min.", "r²SCAN single point (32 atoms, 24 k-points, spin-polarised, light settings): 10 s on 16 vCPUs (Intel Xeon).", "r²SCAN relaxation (16 atoms, 72 k-points, 7 steps): 12 s on 16 vCPUs (Intel Xeon).", "r²SCAN single point with band energies (16 atoms, 90 k-points, bands at 108 k-points): 16 s on 16 vCPUs (Intel Xeon).", "r²SCAN single point with band energies (16 atoms, 90 k-points, bands at 18 k-points): 24 s on 4 vCPUs (Intel Xeon).", "Together these used 22 vCPU-minutes."]}}